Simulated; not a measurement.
{"series": "dissociative adsorption, as the site changes (reaction: NH₂N(CH₃)₂(g) → NH₂* + N(CH₃)₂*; crystal: AlN; face: (10-10); cover of the other sites: none)", "what_changes": "the site", "about": "These values are gathered from the members' own records, and the series may have further members that aren't given here. A pair of members is compared in the methods that have both. The methods disagree on it if two put it in opposite orders, each by more than any stated margin, and it's otherwise too close to tell if one is within that margin. Signs are counted likewise. A percentage is null where the mean size is within the margin. Agreement between methods doesn't show that they're right.", "quantities": [{"quantity": "the barrier from the lowest earlier minimum on the surface to the saddle, in eV", "methods_and_checks": ["Plane-wave PAW DFT on slabs in VASP 6.6.1, with no zero-point terms. A learned potential proposed the structures, r²SCAN+rVV10 converged them, and any other method is a single point on those. This sort of step missed our check against measurements. Against 3 measured activation energies of hydrides' and HCl's sticking on Si(001) and Ge(001), with zero-point terms added and the lowest of our mechanisms for each, r²SCAN+rVV10 was off by 0.33 eV on average (98% of their mean size), and too low in each. On the same structures the error was 0.26 eV (77%) in HSE06-D3(BJ), 0.21 eV (62%) in rev-vdW-DF2, 0.19 eV (57%) in RPBE. An apparent activation energy of sticking is only a rough measure of the saddle's energy from the gas. These checks, and any counts of repeated searches, are from calculations in our DFT code, another code. On our DFT code's structures for 81 cases, VASP's barriers and energies differed from that code's by a mean 0.016 eV in r²SCAN+rVV10 (1.4% of their mean size), by 0.009 eV or less in HSE06-D3(BJ) and RPBE (under 1%), and by 0.031 eV in rev-vdW-DF2 (3%). In the 38 quickest of 64 cases that were repeated whole, r²SCAN+rVV10's values differed by a median 0.013 eV (1%). But three of those searches ended with another path or site, and had values up to fourfold, or 1.5 eV, apart. RPBE has no dispersion term, so can put a state that dispersion binds, as it does a large adsorbed molecule, far too high. The methods' agreement is therefore also counted without it."], "members": [{"member": "at two bonded surface atoms (bare Al and bare N)", "note": "Its own record lists a doubt.", "r²SCAN+rVV10": 2.99, "HSE06-D3(BJ)": 3.34, "rev-vdW-DF2": 2.93, "RPBE": 2.85}, {"member": "at two top atoms that face each other across a trough (bare Al and bare N)", "note": "In its lowest product a fragment is also bonded to a further atom of the surface, and other members may have missed such a form.", "r²SCAN+rVV10": 2.61, "HSE06-D3(BJ)": 2.94, "rev-vdW-DF2": 2.4, "RPBE": 2.28}], "agreement": {"margin": 0.03, "all methods but RPBE": {"on_each_member's_sign": {"agree": 2, "disagree": 0}, "on_each_pair's_order": {"agree": 1, "disagree": 0}}, "all methods": {"on_each_member's_sign": {"agree": 2, "disagree": 0}, "on_each_pair's_order": {"agree": 1, "disagree": 0}}, "HSE06-D3(BJ) against r²SCAN+rVV10": {"on_each_member's_sign": {"agree": 2, "disagree": 0}, "on_each_pair's_order": {"agree": 1, "disagree": 0}, "mean_difference": 0.34, "mean_absolute_difference_as_percent_of_the_mean_size": 12.1, "mean_absolute_difference_in_changes_between_members_as_percent_of_their_mean_size": 5.3}, "rev-vdW-DF2 against r²SCAN+rVV10": {"on_each_member's_sign": {"agree": 2, "disagree": 0}, "on_each_pair's_order": {"agree": 1, "disagree": 0}, "mean_difference": -0.135, "mean_absolute_difference_as_percent_of_the_mean_size": 4.8, "mean_absolute_difference_in_changes_between_members_as_percent_of_their_mean_size": 39.5}, "RPBE against r²SCAN+rVV10": {"on_each_member's_sign": {"agree": 2, "disagree": 0}, "on_each_pair's_order": {"agree": 1, "disagree": 0}, "mean_difference": -0.235, "mean_absolute_difference_as_percent_of_the_mean_size": 8.4, "mean_absolute_difference_in_changes_between_members_as_percent_of_their_mean_size": 50.0}}}, {"quantity": "the largest rise on the whole way from the reactants to the products, any desorption included, in eV", "methods_and_checks": ["Plane-wave PAW DFT on slabs in VASP 6.6.1, with no zero-point terms. A learned potential proposed the structures, r²SCAN+rVV10 converged them, and any other method is a single point on those. This sort of step missed our check against measurements. Against 3 measured activation energies of hydrides' and HCl's sticking on Si(001) and Ge(001), with zero-point terms added and the lowest of our mechanisms for each, r²SCAN+rVV10 was off by 0.33 eV on average (98% of their mean size), and too low in each. On the same structures the error was 0.26 eV (77%) in HSE06-D3(BJ), 0.21 eV (62%) in rev-vdW-DF2, 0.19 eV (57%) in RPBE. An apparent activation energy of sticking is only a rough measure of the saddle's energy from the gas. These checks, and any counts of repeated searches, are from calculations in our DFT code, another code. On our DFT code's structures for 81 cases, VASP's barriers and energies differed from that code's by a mean 0.016 eV in r²SCAN+rVV10 (1.4% of their mean size), by 0.009 eV or less in HSE06-D3(BJ) and RPBE (under 1%), and by 0.031 eV in rev-vdW-DF2 (3%). In the 38 quickest of 64 cases that were repeated whole, r²SCAN+rVV10's values differed by a median 0.013 eV (1%). But three of those searches ended with another path or site, and had values up to fourfold, or 1.5 eV, apart. RPBE has no dispersion term, so can put a state that dispersion binds, as it does a large adsorbed molecule, far too high. The methods' agreement is therefore also counted without it."], "members": [{"member": "at two bonded surface atoms (bare Al and bare N)", "note": "Its own record lists a doubt.", "r²SCAN+rVV10": 2.99, "HSE06-D3(BJ)": 3.34, "rev-vdW-DF2": 2.93, "RPBE": 2.85}, {"member": "at two top atoms that face each other across a trough (bare Al and bare N)", "note": "In its lowest product a fragment is also bonded to a further atom of the surface, and other members may have missed such a form.", "r²SCAN+rVV10": 2.61, "HSE06-D3(BJ)": 2.94, "rev-vdW-DF2": 2.4, "RPBE": 2.28}], "agreement": {"margin": 0.03, "all methods but RPBE": {"on_each_member's_sign": {"agree": 2, "disagree": 0}, "on_each_pair's_order": {"agree": 1, "disagree": 0}}, "all methods": {"on_each_member's_sign": {"agree": 2, "disagree": 0}, "on_each_pair's_order": {"agree": 1, "disagree": 0}}, "HSE06-D3(BJ) against r²SCAN+rVV10": {"on_each_member's_sign": {"agree": 2, "disagree": 0}, "on_each_pair's_order": {"agree": 1, "disagree": 0}, "mean_difference": 0.34, "mean_absolute_difference_as_percent_of_the_mean_size": 12.1, "mean_absolute_difference_in_changes_between_members_as_percent_of_their_mean_size": 5.3}, "rev-vdW-DF2 against r²SCAN+rVV10": {"on_each_member's_sign": {"agree": 2, "disagree": 0}, "on_each_pair's_order": {"agree": 1, "disagree": 0}, "mean_difference": -0.135, "mean_absolute_difference_as_percent_of_the_mean_size": 4.8, "mean_absolute_difference_in_changes_between_members_as_percent_of_their_mean_size": 39.5}, "RPBE against r²SCAN+rVV10": {"on_each_member's_sign": {"agree": 2, "disagree": 0}, "on_each_pair's_order": {"agree": 1, "disagree": 0}, "mean_difference": -0.235, "mean_absolute_difference_as_percent_of_the_mean_size": 8.4, "mean_absolute_difference_in_changes_between_members_as_percent_of_their_mean_size": 50.0}}}, {"quantity": "the saddle's energy from the gas, in eV", "methods_and_checks": ["Plane-wave PAW DFT on slabs in VASP 6.6.1, with no zero-point terms. A learned potential proposed the structures, r²SCAN+rVV10 converged them, and any other method is a single point on those. This sort of step missed our check against measurements. Against 3 measured activation energies of hydrides' and HCl's sticking on Si(001) and Ge(001), with zero-point terms added and the lowest of our mechanisms for each, r²SCAN+rVV10 was off by 0.33 eV on average (98% of their mean size), and too low in each. On the same structures the error was 0.26 eV (77%) in HSE06-D3(BJ), 0.21 eV (62%) in rev-vdW-DF2, 0.19 eV (57%) in RPBE. An apparent activation energy of sticking is only a rough measure of the saddle's energy from the gas. These checks, and any counts of repeated searches, are from calculations in our DFT code, another code. On our DFT code's structures for 81 cases, VASP's barriers and energies differed from that code's by a mean 0.016 eV in r²SCAN+rVV10 (1.4% of their mean size), by 0.009 eV or less in HSE06-D3(BJ) and RPBE (under 1%), and by 0.031 eV in rev-vdW-DF2 (3%). In the 38 quickest of 64 cases that were repeated whole, r²SCAN+rVV10's values differed by a median 0.013 eV (1%). But three of those searches ended with another path or site, and had values up to fourfold, or 1.5 eV, apart. RPBE has no dispersion term, so can put a state that dispersion binds, as it does a large adsorbed molecule, far too high. The methods' agreement is therefore also counted without it."], "members": [{"member": "at two bonded surface atoms (bare Al and bare N)", "note": "Its own record lists a doubt.", "r²SCAN+rVV10": 0.16, "HSE06-D3(BJ)": 0.51, "rev-vdW-DF2": 0.27, "RPBE": 1.29}, {"member": "at two top atoms that face each other across a trough (bare Al and bare N)", "note": "In its lowest product a fragment is also bonded to a further atom of the surface, and other members may have missed such a form.", "r²SCAN+rVV10": -0.22, "HSE06-D3(BJ)": 0.12, "rev-vdW-DF2": -0.26, "RPBE": 0.7}], "agreement": {"margin": 0.03, "all methods but RPBE": {"on_each_member's_sign": {"agree": 1, "disagree": 1}, "on_each_pair's_order": {"agree": 1, "disagree": 0}}, "all methods": {"on_each_member's_sign": {"agree": 1, "disagree": 1}, "on_each_pair's_order": {"agree": 1, "disagree": 0}}, "HSE06-D3(BJ) against r²SCAN+rVV10": {"on_each_member's_sign": {"agree": 1, "disagree": 1}, "on_each_pair's_order": {"agree": 1, "disagree": 0}, "mean_difference": 0.345, "mean_absolute_difference_as_percent_of_the_mean_size": 181.6, "mean_absolute_difference_in_changes_between_members_as_percent_of_their_mean_size": 2.6}, "rev-vdW-DF2 against r²SCAN+rVV10": {"on_each_member's_sign": {"agree": 2, "disagree": 0}, "on_each_pair's_order": {"agree": 1, "disagree": 0}, "mean_difference": 0.035, "mean_absolute_difference_as_percent_of_the_mean_size": 39.5, "mean_absolute_difference_in_changes_between_members_as_percent_of_their_mean_size": 39.5}, "RPBE against r²SCAN+rVV10": {"on_each_member's_sign": {"agree": 1, "disagree": 1}, "on_each_pair's_order": {"agree": 1, "disagree": 0}, "mean_difference": 1.02, "mean_absolute_difference_as_percent_of_the_mean_size": 539.5, "mean_absolute_difference_in_changes_between_members_as_percent_of_their_mean_size": 55.3}}}, {"quantity": "the adsorption energy, in eV", "methods_and_checks": ["Plane-wave PAW DFT on slabs in VASP 6.6.1, with no zero-point terms. A learned potential proposed the structures, r²SCAN+rVV10 converged them, and any other method is a single point on those. This sort of step missed our check against measurements. Against 3 measured activation energies of hydrides' and HCl's sticking on Si(001) and Ge(001), with zero-point terms added and the lowest of our mechanisms for each, r²SCAN+rVV10 was off by 0.33 eV on average (98% of their mean size), and too low in each. On the same structures the error was 0.26 eV (77%) in HSE06-D3(BJ), 0.21 eV (62%) in rev-vdW-DF2, 0.19 eV (57%) in RPBE. An apparent activation energy of sticking is only a rough measure of the saddle's energy from the gas. These checks, and any counts of repeated searches, are from calculations in our DFT code, another code. On our DFT code's structures for 81 cases, VASP's barriers and energies differed from that code's by a mean 0.016 eV in r²SCAN+rVV10 (1.4% of their mean size), by 0.009 eV or less in HSE06-D3(BJ) and RPBE (under 1%), and by 0.031 eV in rev-vdW-DF2 (3%). In the 38 quickest of 64 cases that were repeated whole, r²SCAN+rVV10's values differed by a median 0.013 eV (1%). But three of those searches ended with another path or site, and had values up to fourfold, or 1.5 eV, apart. RPBE has no dispersion term, so can put a state that dispersion binds, as it does a large adsorbed molecule, far too high. The methods' agreement is therefore also counted without it."], "members": [{"member": "at two bonded surface atoms (bare Al and bare N)", "note": "Its own record lists a doubt.", "r²SCAN+rVV10": -2.83, "HSE06-D3(BJ)": -2.83, "rev-vdW-DF2": -2.66, "RPBE": -1.57}, {"member": "at two top atoms that face each other across a trough (bare Al and bare N)", "note": "In its lowest product a fragment is also bonded to a further atom of the surface, and other members may have missed such a form.", "r²SCAN+rVV10": -2.83, "HSE06-D3(BJ)": -2.82, "rev-vdW-DF2": -2.66, "RPBE": -1.57}], "agreement": {"margin": 0.03, "all methods but RPBE": {"on_each_member's_sign": {"agree": 2, "disagree": 0}, "on_each_pair's_order": {"agree": 0, "disagree": 0, "too_close_to_tell": 1}}, "all methods": {"on_each_member's_sign": {"agree": 2, "disagree": 0}, "on_each_pair's_order": {"agree": 0, "disagree": 0, "too_close_to_tell": 1}}, "HSE06-D3(BJ) against r²SCAN+rVV10": {"on_each_member's_sign": {"agree": 2, "disagree": 0}, "on_each_pair's_order": {"agree": 0, "disagree": 0, "too_close_to_tell": 1}, "mean_difference": 0.005, "mean_absolute_difference_as_percent_of_the_mean_size": 0.2, "mean_absolute_difference_in_changes_between_members_as_percent_of_their_mean_size": null}, "rev-vdW-DF2 against r²SCAN+rVV10": {"on_each_member's_sign": {"agree": 2, "disagree": 0}, "on_each_pair's_order": {"agree": 0, "disagree": 0, "too_close_to_tell": 1}, "mean_difference": 0.17, "mean_absolute_difference_as_percent_of_the_mean_size": 6.0, "mean_absolute_difference_in_changes_between_members_as_percent_of_their_mean_size": null}, "RPBE against r²SCAN+rVV10": {"on_each_member's_sign": {"agree": 2, "disagree": 0}, "on_each_pair's_order": {"agree": 0, "disagree": 0, "too_close_to_tell": 1}, "mean_difference": 1.26, "mean_absolute_difference_as_percent_of_the_mean_size": 44.5, "mean_absolute_difference_in_changes_between_members_as_percent_of_their_mean_size": null}}}, {"quantity": "the reaction energy, in eV", "methods_and_checks": ["Plane-wave PAW DFT on slabs in VASP 6.6.1, with no zero-point terms. A learned potential proposed the structures, r²SCAN+rVV10 converged them, and any other method is a single point on those. This sort of step missed our check against measurements. Against 3 measured activation energies of hydrides' and HCl's sticking on Si(001) and Ge(001), with zero-point terms added and the lowest of our mechanisms for each, r²SCAN+rVV10 was off by 0.33 eV on average (98% of their mean size), and too low in each. On the same structures the error was 0.26 eV (77%) in HSE06-D3(BJ), 0.21 eV (62%) in rev-vdW-DF2, 0.19 eV (57%) in RPBE. An apparent activation energy of sticking is only a rough measure of the saddle's energy from the gas. These checks, and any counts of repeated searches, are from calculations in our DFT code, another code. On our DFT code's structures for 81 cases, VASP's barriers and energies differed from that code's by a mean 0.016 eV in r²SCAN+rVV10 (1.4% of their mean size), by 0.009 eV or less in HSE06-D3(BJ) and RPBE (under 1%), and by 0.031 eV in rev-vdW-DF2 (3%). In the 38 quickest of 64 cases that were repeated whole, r²SCAN+rVV10's values differed by a median 0.013 eV (1%). But three of those searches ended with another path or site, and had values up to fourfold, or 1.5 eV, apart. RPBE has no dispersion term, so can put a state that dispersion binds, as it does a large adsorbed molecule, far too high. The methods' agreement is therefore also counted without it."], "members": [{"member": "at two bonded surface atoms (bare Al and bare N)", "note": "Its own record lists a doubt.", "r²SCAN+rVV10": -2.85, "HSE06-D3(BJ)": -2.9, "rev-vdW-DF2": -2.71, "RPBE": -1.75}, {"member": "at two top atoms that face each other across a trough (bare Al and bare N)", "note": "In its lowest product a fragment is also bonded to a further atom of the surface, and other members may have missed such a form.", "r²SCAN+rVV10": -2.48, "HSE06-D3(BJ)": -2.51, "rev-vdW-DF2": -2.27, "RPBE": -1.29}], "agreement": {"margin": 0.03, "all methods but RPBE": {"on_each_member's_sign": {"agree": 2, "disagree": 0}, "on_each_pair's_order": {"agree": 1, "disagree": 0}}, "all methods": {"on_each_member's_sign": {"agree": 2, "disagree": 0}, "on_each_pair's_order": {"agree": 1, "disagree": 0}}, "HSE06-D3(BJ) against r²SCAN+rVV10": {"on_each_member's_sign": {"agree": 2, "disagree": 0}, "on_each_pair's_order": {"agree": 1, "disagree": 0}, "mean_difference": -0.04, "mean_absolute_difference_as_percent_of_the_mean_size": 1.5, "mean_absolute_difference_in_changes_between_members_as_percent_of_their_mean_size": 5.4}, "rev-vdW-DF2 against r²SCAN+rVV10": {"on_each_member's_sign": {"agree": 2, "disagree": 0}, "on_each_pair's_order": {"agree": 1, "disagree": 0}, "mean_difference": 0.175, "mean_absolute_difference_as_percent_of_the_mean_size": 6.6, "mean_absolute_difference_in_changes_between_members_as_percent_of_their_mean_size": 18.9}, "RPBE against r²SCAN+rVV10": {"on_each_member's_sign": {"agree": 2, "disagree": 0}, "on_each_pair's_order": {"agree": 1, "disagree": 0}, "mean_difference": 1.15, "mean_absolute_difference_as_percent_of_the_mean_size": 43.0, "mean_absolute_difference_in_changes_between_members_as_percent_of_their_mean_size": 24.3}}}]}